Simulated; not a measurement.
{"formula": "BaSb2Se4", "space_group": "P2_1/c", "property": "point defect", "of": {"defect": "Ba on Sb's site", "site": ["Sb", "4e", 0.3956, 0.0347, 0.5936]}, "method": {"name": "HSE06 supercell at one k-point, with the atoms held where r²SCAN+rVV10 left them after a search in PBEsol, and corrected for its size", "program": "VASP 6.6.1, with our DFT code for the band gap and the permittivities, and pydefect 0.10.1 for the correction"}, "notes": ["This Ba has no valence electron left to give once the defect's charge is −1, so at +1 the further holes are on the host's atoms. Only the nearest neighbours are listed, so longer bonds may be left out.", "The remaining notes are on the crystal's structure and ground state.", "The gap in r²SCAN+rVV10 is typically 20 to 30% too narrow, by our tests."], "caution": "Some of these results are doubtful; see the notes after them.", "values": {"host_band_gap_eV": 1.64, "stable_charges": [1, -1], "further_charges_may_be_stable": true, "transition_levels": [{"charges": "+1/-1", "above_valence_band_eV": 0.06, "below_conduction_band_eV": 1.59}]}, "structure": {"cell": {"a": 8.572, "b": 20.863, "c": 12.495, "beta": 132.21}, "sites": [["Ba", "4e", 0.1572, 0.1913, 0.1053], ["Ba", "4e", 0.3378, 0.7039, 0.8951], ["Sb", "4e", 0.0106, 0.5058, 0.3551], ["Sb", "4e", 0.1611, 0.6224, 0.1422], ["Sb", "4e", 0.3773, 0.1108, 0.882], ["Sb", "4e", 0.3956, 0.0347, 0.5936], ["Se", "4e", 0.0168, 0.0362, 0.6654], ["Se", "4e", 0.1906, 0.6454, 0.3595], ["Se", "4e", 0.2017, 0.2172, 0.8564], ["Se", "4e", 0.2321, 0.1553, 0.5717], ["Se", "4e", 0.2343, 0.5879, 0.6787], ["Se", "4e", 0.3174, 0.7301, 0.1461], ["Se", "4e", 0.3643, 0.0584, 0.0695], ["Se", "4e", 0.3978, 0.0758, 0.3967]], "relaxed_in": "r²SCAN+rVV10", "starting_structure": "a measured one from the Crystallography Open Database"}, "ground_state": {"method": "r²SCAN+rVV10", "program": "our DFT code", "energy_above_hull_meV_per_atom": 0, "magnetic_order": "none"}, "notes_on_the_results": {"notes": ["Charges from +1 to −1 were calculated, in a supercell of 112 atoms whose images lie 12.5 Å apart. There, at one mean-value k-point, away from Γ, VASP relaxed eleven defect structures with PBEsol, and then, with r²SCAN+rVV10, the best at each charge that the defect held. A relaxation stops, often at its first step in the second functional, once it is predicted to gain under 4 meV more in the first or 8 meV in the second, and that gain is counted. One that runs out of steps may have up to 50 meV left. The size correction (after Kumagai and Oba) uses a static permittivity of 17 to 50 by axis. Of three sites it is on the one that is lowest at a charge of −1, by 0.44 and 0.61 eV in PBEsol. Its other charges were started only there, and on another site its levels may differ. Of the four sites that Sb has, only three were calculated.", "VASP then ran HSE06 on three of the defect's structures and on the perfect cell, with the atoms held. Those are the states that were stable in r²SCAN or might become so, and the hybrid hasn't tested any other charge. The valence-band top is the perfect cell's highest level, moved by r²SCAN's step from its k-point to the true top, and the gap of 1.6 eV is HSE06's by our DFT code. These values leave out spin–orbit coupling, which narrows the ground state's gap by 0.07 eV.", "As the Fermi level rises through the gap, the defect's charge goes from +1 to −1. (+1/−1) lies 0.06 eV above the valence-band top and 1.59 eV below the conduction-band bottom. It takes more than one electron at once, but there the charge 0 lies 0.02 eV higher, so near that a negative U isn't shown.", "Counting from the valence-band top, the study from r²SCAN+rVV10's energies, in the same gap, has (0/−1) not settled.", "At a charge of −1, it has 7 Se at 3.17 to 3.40 Å and 2 Sb at 3.58 to 3.69 Å, where Sb had 5 Se at 2.62 to 3.13 Å, and lies 0.8 Å off the site. At a charge of +1, it has 7 Se at 3.15 to 3.35 Å and 2 Sb at 3.56 to 3.66 Å, where Sb had 5 Se at 2.62 to 3.13 Å, and lies 1.0 Å off the site, and 2 Se atoms have moved 0.8 to 0.9 Å off their sites, and two Se have formed a bond of 2.41 Å.", "The level (+1/−1) lies so near the valence-band top that the charge +1 may not be stable."], "on_the_method": {"known_error": "This sort of defect wasn't checked systematically, but donors' levels deeper than 0.1 eV were 0.3 eV from measured ones on average, and anion vacancies' 0.5 eV."}}, "run_times": {"this_property": ["Our DFT code, r²SCAN single point, 2 runs (56 atoms): 21 s (8 k-points) and 43 s (24 k-points) on 16 vCPUs (AMD EPYC).", "Our DFT code, r²SCAN single point with band energies, 6 runs (56 atoms, 8 k-points): from 32 s (bands at 11 k-points) to 1.9 min (bands at 53 k-points) on 16 vCPUs (AMD EPYC), summing to 7.0 min.", "Our DFT code, r²SCAN single point with band energies (56 atoms, 16 k-points, bands at 4 k-points): 3.2 min on 4 vCPUs (Intel Xeon).", "Our DFT code, HSE06 single point with band energies (56 atoms, 4 k-points, bands at 3 k-points): 95 min on 32 vCPUs (Intel Xeon).", "Our DFT code, r²SCAN DFPT Γ-point phonons, permittivity and Born charges with their ground state (56 atoms, 12 k-points, further k-points of its own for the field's response): 17 min on 16 vCPUs (AMD EPYC).", "Our DFT code, r²SCAN DFPT Γ-point phonons with their ground state (56 atoms, 36 k-points): 32 s on one H100 GPU.", "pydefect, finite-size charge corrections, 20 runs: 2 to 7 s each on 4 vCPUs, summing to 62 s.", "Its runs, timed or not, include those on the perfect crystal, and the semilocal search for the defect's structures."]}}